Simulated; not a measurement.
{"film": "amorphous InGaZnO₄ (cooled at 3 K/ps)", "defect": "one added H", "method": "Plane-wave PAW DFT in VASP 6.6.1, with the potentials In_d, Ga_d_GW, Zn, O and H, at 450 eV, in a periodic amorphous cell of about 72 metal atoms, made self-consistent at the one k-point (¼, ¼, ¼). Each run begins with a rough one in PBEsol, which in a charged cell gives a BRMIX warning, as it starts from neutral atoms. Every run is a single point at a structure that r²SCAN relaxed in our DFT code, in a cell that a learned potential had quenched. A defect's structure is a minimum from a search about one site. It needn't be the lowest there, nor its charge the stable one. The cell has one defect for about 100 O, and a uniform background cancels any charge. Its O are matched to the perfect film's by the least movement, which also names any vacant site, and a distance from the defect is from the nearest of that site and its H. r²SCAN and LAK are meta-GGAs, and HSE06 is a screened hybrid. A shift is a core electron's binding energy, as XPS sees it, less its element's mean in the perfect cell. An initial-state shift has no hole, and is that of the depth of r²SCAN's 1s level, for the metals too. A shift with the hole comes from the cost in total energy of taking an electron from one atom's O 1s, In 3d, Ga 2p or Zn 2p shell and out of the cell, while the valence electrons relax, without spin, and the atoms and the other core electrons are held. That cost less the 1s level's depth is set against its mean over eight O, or two atoms of that metal, drawn at random from the perfect cell, and the difference is added to the initial-state shift. A defect's cell is aligned with the perfect one on the levels of the half of the atoms that lie furthest from the defect. The atoms described are any hydroxyl's O, the nearest metal to any H on metal and, where electrons are trapped, the nearby metal or pair of metals whose spheres gain most s electrons in r²SCAN. Beside an H, those must also match the metals that hold the electrons in our DFT code. If that leaves no O or no metal, the most changed one is added, which is that within 4 Å whose 1s level the defect moves most, up or down. In, Ga and Zn count as bonded to O within 2.65, 2.35 and 2.5 Å, and to H within 2.45, 2.2 and 2.25, and H to O within 1.3.", "film's_making": "The film is modelled by 8 cubic, periodic and stoichiometric cells of 168 atoms, with no surface and no hydrogen of their own. A learned potential cooled each from a melt, at 3 K/ps from 1,900 to 700 K, at no pressure. r²SCAN relaxed the cells to zero pressure, though a cube keeps a shear stress of about 1 GPa, and aged them: it put a vacancy (neutral, and +2) or a proton at each O, or a hydride beside each metal atom, relaxed, undid that and relaxed again, and kept any form that was over 0.04 eV lower with no O–O or metal–metal bond. A wider search can still find lower ones. A sputtered or ALD film isn't made so, and its structure may differ.", "known_errors": "An initial-state shift can have the wrong sign beside a defect: in our first 450 or so defects, r²SCAN's hole added 0.4 to 1.0 eV at a hydroxyl, and took 0.3 to 1.0 eV from a metal with trapped electrons, 0.2 ± 0.1 from a hydride's metal and 0.1 ± 0.2 from an O beside a vacancy. Beside a charged defect that was alone, with no free carriers, the shifts would be roughly 0.2 eV higher for each positive charge and lower for each negative one, which can be 100% of them, and that isn't added. The few drawn atoms leave the zero of the shifts with a hole unsure by about 0.04 eV, or 8% of a shift of 0.5 eV. In five defects' cells, a cutoff of 600 eV or four k-points moved r²SCAN's shifts by at most 0.01 eV, or 2% of their mean size. Between gases, such shifts were within about 5% of those of PySCF with all electrons, though each metal had only two or three gases. No larger cell was tried, and no second code has repeated a film.", "lab_check": "Against hydroxyls' measured O 1s shifts in eight crystalline hydroxides and oxyhydroxides, r²SCAN's were 14% (0.16 eV) off on average, mostly too small, which passes our bar of 25%. LAK's and HSE06's were 12% off. In amorphous InGaZnO₄, ZnGa₂O₄ and ZnAl₂O₄, seven separations of O 1s from a metal's line, less the same in that metal's own oxide, were 92% (0.23 eV) off in r²SCAN, which misses that bar, though the sources themselves scatter by 0.1 to 0.3 eV. The shifts of metal–metal bonds in GaSe and InSe had the right sign and were 33% too small, but are too few for a test. No shift at a vacancy or a hydride was checked.", "series": "XPS shifts: added H atoms in amorphous InGaZnO₄ (cooled at 3 K/ps)", "cell": {"name": "cell 2, site 90", "atoms_with_no_defect": "In24 Ga24 Zn24 O96", "side_Å": 12.95, "film's_density_g/cm³": 5.88}, "charge": "−1", "hydrogen_is": "H on metal", "atoms_within_4_Å_of_the_defect_or_described_below,_by_their_numbers_in_this_cell,_xyz_in_Å": "H 168: 0.00 0.00 0.00; Zn 53: 0.17 1.32 -1.22; Zn 51: -0.53 -1.86 0.36; Ga 35: -1.63 0.59 1.04; O 90: -1.61 1.94 -0.32; O 117: -1.05 -0.98 2.11; O 137: -2.36 -0.98 -0.19; O 79: 1.69 1.99 -0.15; Ga 37: 1.09 2.01 1.54; O 165: 1.09 -2.48 -0.57; O 76: -0.53 1.66 2.33; O 118: 0.90 0.24 -2.78; Zn 69: 0.77 -1.86 -2.40; O 77: 1.92 0.47 2.44; In 7: 2.59 -1.30 1.41; O 136: 3.25 -0.22 -0.19; O 100: -2.30 0.57 -2.78; In 21: 0.14 -0.04 3.67; O 135: 0.08 3.17 -2.01; Ga 39: -0.79 0.12 -3.75; Ga 24: -2.85 1.98 -1.68; O 121: -3.22 0.91 1.91; O 119: 1.52 -2.62 2.51; O 160: -1.09 -3.78 0.41", "about_this_form": ["This form came from a search for H on metal, which usually isn't the lowest at this charge: in r²SCAN a hydroxyl beside a metal–metal bond is often lower."], "atoms": [{"line": "O 1s of atom 90", "is": "the most changed O within 4 Å", "neighbours_(and_how_many_O_each_metal_has)": "Ga at 1.84 Å (4 O), Ga at 1.91 Å (5 O), Zn at 2.09 Å (4 O), In at 2.65 Å (6 O)", "from_the_defect_Å": 2.54, "in_the_perfect_film": "Ga at 1.88 Å (4 O), Ga at 1.88 Å (5 O), Zn at 1.97 Å (4 O)", "moved_from_there_Å": 0.32, "initial-state_shift_in_r²SCAN_eV": -0.55, "of_which_the_change_from_the_perfect_film_eV": -0.59, "shift_with_the_hole_eV": {"r²SCAN": -0.51, "LAK": -0.53, "HSE06": -0.56}}, {"line": "Zn 2p of atom 53", "is": "the nearest metal to an H on metal", "neighbours": "O at 1.97, 2.01, 2.04 and 2.09 Å; H at 1.81 Å; nearest metal Ga at 2.97 Å", "from_the_defect_Å": 1.81, "in_the_perfect_film": "O at 1.94, 1.94, 1.95 and 1.97 Å; nearest metal Ga at 2.93 Å", "moved_from_there_Å": 0.26, "initial-state_shift_in_r²SCAN_eV": -0.29, "of_which_the_change_from_the_perfect_film_eV": -0.19, "shift_with_the_hole_eV": {"r²SCAN": -0.55, "LAK": -0.54, "HSE06": -0.6}}], "other_atoms_within_4_Å": {"columns": "the atom (and its neighbours), its distance from the defect in Å, its initial-state shift in r²SCAN, and the change in that from the perfect film, in eV", "rows": ["Zn 51 (4 O and 1 H, was 4 O) 1.97 -0.21 -0.11", "Ga 35 (5 O and 1 H, was 5 O) 2.03 -0.44 -0.19", "O 117 (InGaZn2) 2.55 -0.28 -0.39", "O 137 (InGaZn2) 2.57 -0.31 -0.23", "O 79 (Ga2Zn) 2.61 -0.21 -0.25", "Ga 37 (4 O) 2.76 -0.13 -0.07", "O 165 (InZn2) 2.77 -0.41 -0.14", "O 76 (InGa2Zn) 2.91 -0.30 -0.10", "O 118 (GaZn3) 2.94 0.18 -0.18", "Zn 69 (5 O) 3.13 0.04 0.06", "O 77 (In3Ga) 3.14 0.03 -0.04", "In 7 (4 O) 3.23 0.43 0.00", "O 136 (InGaZn) 3.26 0.05 -0.01", "O 100 (InGa2) 3.66 -0.05 -0.07", "In 21 (7 O) 3.68 0.18 -0.02", "O 135 (In2Zn) 3.75 -0.71 -0.14", "Ga 39 (4 O) 3.84 -0.20 -0.05", "Ga 24 (4 O) 3.85 -0.10 -0.26", "O 121 (InGaZn) 3.85 -0.66 -0.22", "O 119 (In2Ga) 3.94 -0.15 -0.01", "O 160 (InGaZn) 3.96 -0.38 -0.02"]}, "initial-state_shifts_in_r²SCAN_of_the_cell's_96_O": {"mean_change_from_the_perfect_film_of_the_14_within_4_Å_eV": -0.17, "greatest_eV": {"here": 0.99, "at_the_same_sites_in_the_perfect_film": 0.99}, "number_over_+0.8_eV": {"here": 4, "at_the_same_sites_in_the_perfect_film": 5}}, "rough_addition_to_the_shifts_beside_the_defect_if_it_were_alone,_with_no_background_or_free_carriers,_as_a_point_charge_in_the_film's_calculated_static_permittivity_eV": -0.2, "mean_seconds_for_one_hole_on_16_vCPUs,_with_the_last_two_starting_from_r²SCAN's_orbitals": {"the start in PBEsol": 210, "r²SCAN": 372, "LAK": 408, "HSE06": 2321}, "run_times": ["r²SCAN ground state, with core levels and field gradients, in VASP, 2 runs (168 to 169 atoms): 777 to 818 s each on 16 vCPUs (AMD EPYC).", "single points with a core hole in r²SCAN, then LAK, then HSE06, in VASP, 2 runs (169 atoms): 2,516 to 4,111 s each on 16 vCPUs (AMD EPYC, Intel Xeon).", "LAK ground state, with core levels and field gradients, in VASP (169 atoms): 537 s on 16 vCPUs (AMD EPYC).", "HSE06 ground state, with core levels and field gradients, in VASP (169 atoms): 3,759 s on 16 vCPUs (AMD EPYC)."]}